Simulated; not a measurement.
{"formula": "Cs2BH4", "space_group": "P2_1/m", "property": "orbital make-up of the electronic states", "method": {"name": "r²SCAN+rVV10, with Löwdin's projections of the states", "program": "our DFT code", "known_error": "In our tests on 61 crystals, our DFT code and VASP agreed within 0.05 eV on a centre and 1 point on a share nine times in ten, but another choice of orbitals often changes a share by 10 to 60% of itself, and typically moves a centre by 0.1 eV, or by 0.3 for an early metal's d and 0.7 for a metal's p."}, "notes": ["Our DFT code projects the states on free atoms' orbitals, made orthogonal by Löwdin's method, and our own script averages over energy, so counts and shares are approximate.", "A shell's centre is the mean energy of the middle 80% of its filled states, over all its element's atoms, and its marks are the means around their 10% and 90% points. Its count includes its share of the bonds, so a formally empty shell has one too.", "Energies are from the Fermi level, and states are counted down to −12 eV, or −17 for Cs 5p and B 2p. A shell may have gaps between its marks, so its centre is a mean and needn't be a level. Weight in a distant band can pull a mark far out, and the centre too.", "Densities of states are of both spins, and are converged to about 5%, except beside narrow peaks and in dips. Those at the Fermi level are averaged over about 0.1 eV, so beside a steep edge they take in its tail.", "The empty d shell of Cs isn't projected on, though those of Ca, Sr and Ba are. So the other atoms' figures take in part of that weight, and can read up to about a fifth higher than they would beside one of those three.", "These states are calculated without spin–orbit coupling, which would split Cs 5p."], "caution": "Some of these results are doubtful; see the notes after them.", "values": {"filled_shells": {"Cs 5p": {"electrons_per_atom": 6.0, "centre_eV": -11.19, "lower_mark_eV": -11.5, "upper_mark_eV": -10.8}, "B 2p": {"electrons_per_atom": 2.8, "centre_eV": -5.96, "lower_mark_eV": -6.5, "upper_mark_eV": -5.8}, "H 1s": {"electrons_per_atom": 1.0, "centre_eV": -7.07, "lower_mark_eV": -11.8, "upper_mark_eV": -5.8}}, "states_at_the_fermi_level_per_eV_per_atom": 0.17, "mean_states_per_eV_per_atom_in_ranges_from_the_fermi_level": {"−1.5 to 0 eV": 0.095, "−0.3 to 0 eV": 0.16, "0 to 0.3 eV": 0.19, "0 to 1.5 eV": 0.44}, "shares_at_the_fermi_level_percent": {"H 1s": 2, "B 2p": 1, "the rest": 97}, "states_at_the_fermi_level_per_eV_per_atom_of_its_element": {"B 2p": 0.011, "H 1s": 0.005}}, "structure": {"cell": {"a": 8.79, "b": 5.107, "c": 9.578, "beta": 107.32}, "sites": [["Cs", "2e", 0.0057, 0.25, 0.2607], ["Cs", "2e", 0.4907, 0.25, 0.7351], ["B", "2e", 0.7527, 0.25, 0.5015], ["H", "2e", 0.7086, 0.25, 0.3673], ["H", "2e", 0.899, 0.25, 0.5457], ["H", "4f", 0.2986, 0.5535, 0.4538]], "relaxed_in": "r²SCAN+rVV10", "starting_structure": "a calculated one from the Alexandria database"}, "ground_state": {"method": "r²SCAN+rVV10", "program": "our DFT code", "energy_above_hull_meV_per_atom": 28, "magnetic_order": "none"}, "notes_on_the_results": {"notes": ["Within 1.5 eV of the Fermi level the density of states, per eV and atom and averaged over about 0.1 eV, is highest (0.70) at +0.95 eV. Unaveraged, it is under 0.002, as in a gap or a very light band, from about −5.78 to −1.13 eV.", "The rest of the states lies in shells that aren't named, such as most elements' outer s, or in no orbital, as between the atoms. At the Fermi level it is so large that the named shells are a poor description. Most metals' empty p shells aren't projected on, so their neighbours' counts and shares take in part of that weight."]}, "run_times": {"this_property": ["Our DFT code, r²SCAN+rVV10 single point with density of states (14 atoms, 140 k-points, 728-point k-mesh for the density of states): 46 s on 16 vCPUs (Intel Xeon)."]}}